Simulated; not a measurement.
{"formula": "MnSn4Se5", "space_group": "I4", "property": "orbital make-up of the electronic states", "method": {"name": "r²SCAN+rVV10, with Löwdin's projections of the states", "program": "our DFT code", "known_error": "In our tests on 61 crystals, our DFT code and VASP agreed within 0.05 eV on a centre and 1 point on a share nine times in ten, but another choice of orbitals often changes a share by 10 to 60% of itself, and typically moves a centre by 0.1 eV, or by 0.3 for an early metal's d and 0.7 for a metal's p."}, "notes": ["Our DFT code projects the states on free atoms' orbitals, made orthogonal by Löwdin's method, and our own script averages over energy, so counts and shares are approximate.", "A shell's centre is the mean energy of the middle 80% of its filled states, over all its element's atoms, and its marks are the means around their 10% and 90% points. Its count includes its share of the bonds, so a formally empty shell has one too.", "Energies are from the valence-band top, and states are counted down to −12 eV, or −17 for Sn 5s, Sn 5p and Se 4p. A shell may have gaps between its marks, so its centre is a mean and needn't be a level. Weight in a distant band can pull a mark far out, and the centre too.", "The shares of the highest filled and the lowest empty state are means over any states that are degenerate with them. Those within 0.3 eV can differ, since a flatter band nearby can outweigh that state.", "The rest of the states lies in shells that aren't named, such as most elements' outer s, or in no orbital, as between the atoms. Most metals' empty p shells aren't projected on, so their neighbours' counts and shares take in part of that weight.", "These states are calculated without spin–orbit coupling, which would split Se 4p and Sn 5p.", "The remaining notes are on the crystal's structure and ground state.", "A non-collinear magnetic order, of which none was calculated, may be lower.", "Without a U, the gap in r²SCAN+rVV10 of a compound with moments on an open d shell can be several times too narrow.", "r²SCAN+rVV10 can choose the wrong magnetic order, or give one to a crystal that really has none."], "values": {"filled_shells": {"Mn 3d": {"electrons_per_atom": 5.3, "centre_eV": -3.53, "lower_mark_eV": -4.5, "upper_mark_eV": -1.7}, "Sn 5s": {"electrons_per_atom": 1.9, "centre_eV": -6.13, "lower_mark_eV": -9.2, "upper_mark_eV": -1.0}, "Sn 5p": {"electrons_per_atom": 1.7, "centre_eV": null, "lower_mark_eV": null, "upper_mark_eV": -1.3}, "Se 4p": {"electrons_per_atom": 4.6, "centre_eV": -3.35, "lower_mark_eV": -6.4, "upper_mark_eV": -1.2}}, "shares_within_0.3_eV_of_the_valence_band_top_percent": {"Se 4p": 51, "Sn 5s": 24, "Sn 5p": 15, "Mn 3d": 6, "the rest": 5}, "shares_within_0.3_eV_of_the_conduction_band_bottom_percent": {"Sn 5p": 68, "Se 4p": 9, "Mn 3d": 3, "Sn 5s": 1, "the rest": 19}, "shares_of_the_highest_filled_state_percent": {"Se 4p": 57, "Sn 5s": 25, "Sn 5p": 9, "Mn 3d": 4, "the rest": 5}, "shares_of_the_lowest_empty_state_percent": {"Sn 5p": 71, "Se 4p": 7, "Mn 3d": 1, "the rest": 21}}, "structure": {"cell": {"a": 9.305, "c": 5.984}, "sites": [["Mn", "2a", 0, 0, 0], ["Sn", "8c", 0.1046, 0.2964, 0.5207], ["Se", "2a", 0, 0, 0.5521], ["Se", "8c", 0.098, 0.2738, 0.0426]], "relaxed_in": "r²SCAN+rVV10", "starting_structure": "a calculated one from the Alexandria database"}, "ground_state": {"method": "r²SCAN+rVV10", "program": "our DFT code", "energy_above_hull_meV_per_atom": 63, "magnetic_order": "antiferromagnetic"}, "notes_on_the_results": {"notes": ["Part of Sn 5p lies far down, among the s bands, which pull its lower mark down to −13.0 eV, and can pull its centre too, which comes out at −4.57 eV, so neither is given as a value."]}, "run_times": {"this_property": ["Our DFT code, r²SCAN+rVV10 single point with density of states (20 atoms, 75 k-points, 384-point k-mesh for the density of states, spin-polarised): 8.6 min on 16 vCPUs (AMD EPYC)."]}}